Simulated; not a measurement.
{"material": "Cu(111) on Ni₂Si(210) (Co₂Si structure)", "family": "metal films on silicides and a germanide", "design": {"metal": "Cu(111)", "substrate": "Ni2Si(210)"}, "interface": "Cu(111) on Ni₂Si(210) (Co₂Si structure)", "metal_structure": "fcc", "model": "A clean film on a clean face, at 0 K. It is strained to a common cell with at least six of its atoms to a layer, and never to a smaller one or a multiple of that, even where the two lattices match, so it usually meets the face at many different sites. The work of adhesion is the work to part them, or twice the metal's surface energy if that is less. The contact angle follows from it by the Young–Dupré equation.", "method": "r²SCAN+rVV10 with PAW at 450 eV, in the DFT code. The learned potential PET-MAD searched for the face's reconstruction and the film's placing, and DFT relaxed the lowest that it found, with the ceramic's lower half held and the film's outer layers rigid. There is no dipole correction. Each material's crystal and surface energy, and an insulator's band edges, were calculated once beforehand, and aren't among this design's timed runs.", "check_against_measurements": {"summary": "No measurement of wetting was found for these crystals, so the values are unchecked. On insulating oxides and halides, the same method's changes were 0.73 J/m² off, against 0.84 for predicting none.", "properties": {}}, "work_of_adhesion_J_per_m2": 3.45, "work_to_part_J_per_m2": 3.45, "work_to_part_before_sides_relax_J_per_m2": 3.61, "work_to_part_by_PET_MAD_J_per_m2": 2.85, "given_back_as_sides_relax_J_per_m2": {"film": 0.1, "ceramic": 0.06}, "contact_angle_degrees": 31, "metal_surface_energy_J_per_m2": 1.85, "ceramic_surface_energy_mean_of_both_faces_J_per_m2": 2.19, "first_layer_above_highest_ceramic_atom_angstrom": 1.79, "first_layer_to_nearest_ceramic_atom": {"Cu–Si": {"least_angstrom": 2.29, "mean_angstrom": 2.57, "film_atoms": 11, "film_atoms_near_the_least": 8, "near_means_within_angstrom": 0.35}, "Cu–Ni": {"least_angstrom": 2.3, "mean_angstrom": 2.47, "film_atoms": 11, "film_atoms_near_the_least": 11, "near_means_within_angstrom": 0.35}}, "in_the_top_angstrom_of_a_cell_of_the_bare_face": "4 Si and 8 Ni", "area_angstrom2": 62.0, "film_principal_strains": [0.06, -0.0307], "angle_as_laid_between_film_shortest_in_plane_bond_and_face_shortest_repeat_degrees": 17.6, "k_mesh": [4, 3, 1], "crystals": ["Ni₂Si is indexed in Pnma, with a = 4.908 Å, b = 3.693 Å, c = 6.997 Å, as DFT relaxed it. It started from the Crystallography Open Database's entry 2310985, which PET-MAD relaxed first."], "structure_relaxed_by_PET_MAD": {"cell_angstrom": [[0.0, 6.997, 0.0], [-8.869, 0.0, 0.0], [0.0, 0.0, 27.868]], "elements": ["Si", "Si", "Ni", "Ni", "Ni", "Ni", "Ni", "Ni", "Ni", "Ni", "Si", "Si", "Si", "Si", "Ni", "Ni", "Ni", "Ni", "Ni", "Ni", "Ni", "Ni", "Si", "Si", "Si", "Si", "Ni", "Ni", "Ni", "Ni", "Ni", "Ni", "Ni", "Ni", "Si", "Si", "Si", "Si", "Ni", "Ni", "Ni", "Ni", "Ni", "Ni", "Ni", "Ni", "Si", "Si", "Si", "Si", "Ni", "Ni", "Ni", "Ni", "Ni", "Ni", "Ni", "Ni", "Si", "Si", "Cu", "Cu", "Cu", "Cu", "Cu", "Cu", "Cu", "Cu", "Cu", "Cu", "Cu", "Cu", "Cu", "Cu", "Cu", "Cu", "Cu", "Cu", "Cu", "Cu", "Cu", "Cu", "Cu", "Cu", "Cu", "Cu", "Cu", "Cu", "Cu", "Cu", "Cu", "Cu", "Cu", "Cu", "Cu", "Cu", "Cu", "Cu", "Cu", "Cu", "Cu", "Cu", "Cu", "Cu"], "positions_angstrom": [[-1.596, 4.337, 5.5], [-6.028, 6.163, 5.505], [-3.772, 5.594, 5.677], [-8.207, 4.902, 5.678], [-5.788, 3.937, 5.796], [-1.353, 6.564, 5.795], [-3.391, 3.1, 6.119], [-7.825, 0.4, 6.119], [-5.504, 1.392, 6.186], [-1.068, 2.112, 6.185], [-3.207, 0.841, 6.126], [-7.64, 2.659, 6.125], [-4.586, 4.32, 7.607], [-0.152, 6.175, 7.606], [-2.364, 4.958, 7.647], [-6.799, 5.538, 7.648], [-0.03, 3.887, 7.784], [-4.464, 6.609, 7.783], [-6.468, 3.054, 8.124], [-2.033, 0.445, 8.124], [-8.604, 1.446, 8.273], [-4.169, 2.053, 8.274], [-6.369, 0.784, 8.234], [-1.935, 2.716, 8.233], [-7.666, 4.295, 9.642], [-3.232, 6.2, 9.642], [-5.446, 4.945, 9.647], [-1.012, 5.55, 9.647], [-3.131, 3.918, 9.795], [-7.565, 6.577, 9.795], [-0.697, 3.087, 10.168], [-5.13, 0.408, 10.174], [-2.827, 1.467, 10.275], [-7.269, 2.026, 10.292], [-0.614, 0.782, 10.276], [-5.068, 2.713, 10.255], [-6.314, 6.216, 11.778], [-1.885, 4.265, 11.788], [-4.101, 5.527, 11.719], [-8.55, 4.962, 11.709], [-6.263, 3.937, 11.815], [-1.807, 6.536, 11.81], [-3.817, 3.098, 12.109], [-8.239, 0.382, 12.179], [-1.503, 1.993, 12.277], [-5.936, 1.488, 12.309], [-3.741, 0.802, 12.287], [-8.178, 2.695, 12.302], [-0.632, 6.122, 13.836], [-5.098, 4.362, 13.799], [-7.236, 5.566, 13.85], [-2.85, 4.774, 13.887], [-0.447, 3.893, 13.931], [-4.905, 6.611, 13.929], [-6.937, 3.064, 14.157], [-2.525, 0.29, 14.1], [-4.488, 2.182, 14.246], [-0.141, 1.392, 14.275], [-2.233, 2.544, 14.368], [-6.752, 0.805, 14.362], [-3.29, 3.311, 16.27], [-2.372, 7.799, 16.359], [-1.579, 5.172, 16.05], [-5.638, 3.843, 16.178], [-4.867, 1.223, 16.325], [-3.938, 5.822, 16.1], [-8.029, 4.483, 16.101], [-7.308, 1.974, 16.313], [-6.381, 6.306, 16.183], [-9.662, 2.684, 16.281], [-8.793, 6.973, 16.221], [-3.054, 4.714, 18.246], [-2.267, 2.193, 18.325], [-1.424, 6.563, 18.256], [-5.447, 5.303, 18.244], [-4.701, 2.778, 18.276], [-3.851, 7.206, 18.299], [-7.87, 5.923, 18.249], [-7.11, 3.438, 18.269], [-6.303, 7.828, 18.297], [-9.519, 4.098, 18.25], [-8.73, 1.495, 18.284], [-2.92, 6.13, 20.312], [-2.114, 3.586, 20.312], [-1.308, 1.042, 20.312], [-5.339, 6.766, 20.312], [-4.533, 4.222, 20.312], [-3.727, 1.678, 20.312], [-7.758, 7.402, 20.312], [-6.952, 4.858, 20.312], [-6.145, 2.314, 20.312], [-9.37, 5.494, 20.312], [-8.564, 2.95, 20.312], [-3.458, 3.162, 22.368], [-2.652, 7.614, 22.368], [-1.846, 5.07, 22.368], [-5.877, 3.798, 22.368], [-5.07, 1.254, 22.368], [-4.264, 5.706, 22.368], [-8.295, 4.434, 22.368], [-7.489, 1.89, 22.368], [-6.683, 6.342, 22.368], [-9.908, 2.526, 22.368], [-9.102, 6.978, 22.368]]}, "structure_relaxed_by_DFT": {"cell_angstrom": [[0.0, 6.997, 0.0], [-8.869, 0.0, 0.0], [0.0, 0.0, 27.868]], "elements": ["Si", "Si", "Ni", "Ni", "Ni", "Ni", "Ni", "Ni", "Ni", "Ni", "Si", "Si", "Si", "Si", "Ni", "Ni", "Ni", "Ni", "Ni", "Ni", "Ni", "Ni", "Si", "Si", "Si", "Si", "Ni", "Ni", "Ni", "Ni", "Ni", "Ni", "Ni", "Ni", "Si", "Si", "Si", "Si", "Ni", "Ni", "Ni", "Ni", "Ni", "Ni", "Ni", "Ni", "Si", "Si", "Si", "Si", "Ni", "Ni", "Ni", "Ni", "Ni", "Ni", "Ni", "Ni", "Si", "Si", "Cu", "Cu", "Cu", "Cu", "Cu", "Cu", "Cu", "Cu", "Cu", "Cu", "Cu", "Cu", "Cu", "Cu", "Cu", "Cu", "Cu", "Cu", "Cu", "Cu", "Cu", "Cu", "Cu", "Cu", "Cu", "Cu", "Cu", "Cu", "Cu", "Cu", "Cu", "Cu", "Cu", "Cu", "Cu", "Cu", "Cu", "Cu", "Cu", "Cu", "Cu", "Cu", "Cu", "Cu"], "positions_angstrom": [[-1.596, 4.337, 5.5], [-6.028, 6.163, 5.505], [-3.772, 5.594, 5.677], [-8.207, 4.902, 5.678], [-5.788, 3.937, 5.796], [-1.353, 6.564, 5.795], [-3.391, 3.1, 6.119], [-7.825, 0.4, 6.119], [-5.504, 1.392, 6.186], [-1.068, 2.112, 6.185], [-3.207, 0.841, 6.126], [-7.64, 2.659, 6.125], [-4.586, 4.32, 7.607], [-0.152, 6.175, 7.606], [-2.364, 4.958, 7.647], [-6.799, 5.538, 7.648], [-0.03, 3.887, 7.784], [-4.464, 6.609, 7.783], [-6.468, 3.054, 8.124], [-2.033, 0.445, 8.124], [-8.604, 1.446, 8.273], [-4.169, 2.053, 8.274], [-6.369, 0.784, 8.234], [-1.935, 2.716, 8.233], [-7.666, 4.295, 9.642], [-3.232, 6.2, 9.642], [-5.446, 4.945, 9.647], [-1.012, 5.55, 9.647], [-3.131, 3.918, 9.795], [-7.565, 6.577, 9.795], [-0.691, 3.083, 10.154], [-5.123, 0.416, 10.161], [-2.806, 1.443, 10.274], [-7.251, 2.046, 10.289], [-0.581, 0.794, 10.297], [-5.041, 2.704, 10.27], [-6.324, 6.189, 11.721], [-1.901, 4.298, 11.733], [-4.091, 5.572, 11.724], [-8.544, 4.919, 11.714], [-6.248, 3.918, 11.808], [-1.787, 6.56, 11.805], [-3.803, 3.113, 12.086], [-8.219, 0.362, 12.164], [-1.477, 2.042, 12.277], [-5.909, 1.448, 12.31], [-3.682, 0.842, 12.329], [-8.128, 2.658, 12.332], [-0.611, 6.089, 13.794], [-5.091, 4.392, 13.758], [-7.212, 5.605, 13.814], [-2.836, 4.71, 13.864], [-0.431, 3.868, 13.918], [-4.881, 6.632, 13.905], [-6.914, 3.093, 14.161], [-2.492, 0.227, 14.119], [-4.452, 2.236, 14.219], [-0.102, 1.357, 14.248], [-2.195, 2.486, 14.382], [-6.694, 0.841, 14.383], [-3.263, 3.311, 16.235], [-2.358, 7.813, 16.342], [-1.564, 5.185, 16.001], [-5.608, 3.859, 16.143], [-4.857, 1.217, 16.263], [-3.924, 5.82, 16.043], [-8.012, 4.481, 16.04], [-7.287, 1.978, 16.297], [-6.376, 6.301, 16.154], [-9.634, 2.685, 16.24], [-8.789, 6.97, 16.187], [-3.054, 4.723, 18.192], [-2.262, 2.206, 18.28], [-1.42, 6.564, 18.214], [-5.439, 5.306, 18.199], [-4.696, 2.772, 18.219], [-3.846, 7.208, 18.244], [-7.869, 5.923, 18.197], [-7.106, 3.445, 18.221], [-6.296, 7.827, 18.245], [-9.512, 4.104, 18.189], [-8.728, 1.496, 18.236], [-2.912, 6.134, 20.244], [-2.105, 3.59, 20.244], [-1.299, 1.046, 20.244], [-5.33, 6.771, 20.244], [-4.524, 4.226, 20.244], [-3.718, 1.682, 20.244], [-7.749, 7.407, 20.244], [-6.943, 4.862, 20.244], [-6.136, 2.318, 20.244], [-9.361, 5.498, 20.244], [-8.555, 2.954, 20.244], [-3.449, 3.166, 22.3], [-2.643, 7.619, 22.3], [-1.836, 5.074, 22.3], [-5.868, 3.802, 22.3], [-5.062, 1.258, 22.3], [-4.255, 5.71, 22.3], [-8.286, 4.438, 22.3], [-7.48, 1.894, 22.3], [-6.674, 6.347, 22.3], [-9.899, 2.53, 22.3], [-9.093, 6.983, 22.3]]}, "run_times": ["search of a film's placings with PET-MAD (104 atoms): 56 s on 16 vCPUs (Intel Xeon).", "r²SCAN+rVV10 relaxation of a slab, 5 runs (44 to 104 atoms): 28 to 210 s each on 16 vCPUs (AMD EPYC)."]}